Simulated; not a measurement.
{"formula": "NiRu2", "space_group": "C2/c", "property": "relaxed structure and formation energy", "method": {"name": "r²SCAN", "program": "dft", "known_error": "On magnetic metals in our tests, it missed measured formation enthalpies by 0.08 eV per atom and volumes by 2% on average. Its competing phases and elements may have used any of our builds. Put on one zero, their energies agreed within 0.13 meV per atom in nine of ten, but about one magnetic run in fifty ended in another state."}, "notes": ["A learned potential took the relaxation's first steps, and DFT finished it. No distortion of lower symmetry was looked for, except any that an order of spins or orbitals brings, so the crystal may be unstable against one.", "The hull is built from a list of measured and predicted phases of these elements, in the same method. Most of those were relaxed by a learned potential and then loosely by DFT, which in a few left the potential's cell as it was.", "In our tests the cohesive energies of 22 transition metals missed by 0.4 eV per atom on average, and a compound carries its elements' errors in proportion.", "The states at the Fermi level are averaged over about 0.1 eV.", "The formation energy is relative to ferromagnetic fcc Ni and hcp Ru.", "Our list of phases has no other structure of this formula, so none was compared."], "caution": "Some of these results are doubtful; see the notes after them.", "values": {"formation_energy_eV_per_atom": 0.068, "energy_above_hull_meV_per_atom": 68, "cohesive_energy_eV_per_atom": 5.68, "band_gap_eV": 0.0, "states_at_fermi_level_per_eV_per_atom": 1.01, "unenhanced_sommerfeld_coefficient_mJ_per_K2_per_mol_of_atoms": 2.37, "density_g_per_cm3": 11.51, "volume_Å3_per_atom": 12.54, "magnetic_order": "ferromagnetic", "kind_of_order_is_decided_in_this_method": false, "net_moment_μB_per_formula_unit": 0.22, "dimensions_of_bonding": 3, "is_polar": false, "nearest_neighbours_Å": {"Ni–Ru": 2.56}, "neighbours": {"Ni": "10 Ru at 2.56 to 2.64 Å and 2 Ni at 2.63 Å [anticuboctahedron]", "Ru": "5 Ni at 2.56 to 2.64 Å and 7 Ru at 2.58 to 2.66 Å [anticuboctahedron]"}, "lowest_mixture_of_other_formulas": [{"formula": "Ru", "share_of_atoms": 0.667}, {"formula": "Ni", "share_of_atoms": 0.333}], "energy_above_that_mixture_meV_per_atom": 68}, "structure": {"cell": {"a": 7.854, "b": 4.537, "c": 5.034, "beta": 122.99}, "sites": [["Ni", "4e", 0, 0.083, 0.25], ["Ru", "8f", 0.1694, 0.4138, 0.7501]], "relaxed_in": "r²SCAN", "before_relaxation": {"source": "a calculated one from the Alexandria database", "space_group": "C2/c", "cell": {"a": 7.938, "b": 4.591, "c": 5.088, "beta": 122.95}, "sites": [["Ni", "4e", 0, 0.0827, 0.25], ["Ru", "8f", 0.1692, 0.4134, 0.7498]]}}, "notes_on_the_results": {"notes": ["The magnetic order is undecided, since the lowest states are too close to rank with confidence. DFT often gives a metal weak moments that the real one lacks, so this one's may not be real."]}, "run_times": {"relaxation_and_ground_state": ["The learned potential PET-OMat, first guess at the structure, which DFT may not use (6 atoms): 10 s on 4 vCPUs (Intel Xeon).", "r²SCAN single point, 9 runs (6 atoms): from 12 s (448 k-points, light settings) to 38 s (448 k-points, spin-polarised, light settings) on 4 vCPUs (Intel Xeon), summing to 3.6 min.", "r²SCAN single point, 9 runs (spin-polarised): from 15 s to 40 s (both of those: 12 atoms, 210 k-points, light settings) on 16 vCPUs (Intel Xeon), summing to 3.7 min.", "r²SCAN relaxation (6 atoms, 8×8×8 k-mesh, spin-polarised, 5 steps): 19 s on 16 vCPUs (Intel Xeon).", "r²SCAN single point with band energies (6 atoms, 1,152 k-points, bands at 818 k-points, spin-polarised): 41 s on 16 vCPUs (Intel Xeon).", "Together these used 91 vCPU-minutes."]}}